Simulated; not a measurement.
{"formula": "Ru2NbAl", "space_group": "Fm-3m", "property": "surface energy and work function", "of": {"face": "(1 1 1)", "terminations": ["Al, with Ru at 0.89 Å beneath it as cut", "Ru, with Nb at 0.89 Å beneath it as cut"]}, "method": {"name": "r²SCAN on a slab", "program": "dft", "known_error": "In our r²SCAN tests, work functions were 0.2 eV too low on average and up to 0.7 (37 faces of 16 crystals), and five elements' mean surface energies within 21% of measurement; compounds' are untested."}, "notes": ["The surface stress is rough: in our test on one face of a metal, it went from 0.8 to 1.9 N/m with the mesh and the thickness.", "The cut breaks 24.4 Ru–Al (2.66 Å), 18.3 Nb–Al (3.08 Å), 18.3 Ru–Ru (3.08 Å) and 12.2 Ru–Nb (2.66 Å) bonds per nm², for the two new faces together.", "The slab's two sides differ, so its energy and stress are their means, and any pair of numbers is in the order of the terminations.", "The slab is bare and stoichiometric. A learned potential (PET-OMat) chose its cut and starting positions, from which r²SCAN relaxed it, with its middle held. A reconstruction may have been missed, and no other thickness was tried."], "structure": {"cell": {"a": 6.154}, "sites": [["Ru", "8c", 0.25, 0.25, 0.25], ["Nb", "4a", 0, 0, 0], ["Al", "4b", 0.5, 0.5, 0.5]], "relaxed_in": "r²SCAN", "starting_structure": "a measured one from the Crystallography Open Database", "slab": {"atoms": 16, "thickness_A": 14.2, "surface_cell": {"a": 4.35, "b": 4.35, "gamma": 120.0}}}, "values": {"mean_surface_energy_J_per_m2": 3.37, "work_function_eV": [4.84, 4.44], "mean_tensile_surface_stress_averaged_over_directions_N_per_m": 2.4, "outer_atoms_move_out_from_slab_middle_A": [{"Al": -0.18}, {"Ru": -0.16}]}, "ground_state": {"method": "r²SCAN", "program": "dft", "energy_above_hull_meV_per_atom": 0, "magnetic_order": "none"}, "notes_on_the_results": {"notes": ["Another cut of this face gives 3.33 J/m², as the mean of its two sides.", "Another cut of this face gives 3.33 J/m²."]}, "run_times": {"this_property": ["The learned potential PET-OMat, first guess at the structure, which DFT may not use (4 atoms): 9 s on 4 vCPUs (AMD EPYC).", "The learned potential PET-OMat, screening and relaxations of candidate slabs, 3 runs (at most 112 atoms): from 19 s (1 face) to 61 s (8 faces) on 16 vCPUs, summing to 1.8 min.", "r²SCAN relaxation in a fixed cell, 6 runs (cell with vacuum): from 16 s (16 atoms, 81 k-points, 5 steps) to 78 s (32 atoms, 45 k-points, 6 steps) on 16 vCPUs (AMD EPYC), summing to 3.8 min.", "r²SCAN single point, 6 runs: from 16 s (20 atoms, 169 k-points, cell with vacuum) to 1.8 min (32 atoms, 104 k-points, cell with vacuum) on 16 vCPUs, summing to 5.1 min.", "r²SCAN single point, 5 runs: from 15 s (4 atoms, 3,211 k-points) to 58 s (4 atoms, 3,510 k-points) on 4 vCPUs (AMD EPYC), summing to 3.2 min.", "Together these used 3.1 vCPU-hours.", "These runs were for 6 cuts of its faces together."]}}